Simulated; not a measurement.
{"film": "amorphous Sc₂O₃", "guest": "Sc", "method": "Plane-wave PAW DFT in our DFT code, at Γ, in fixed periodic cells with one added atom of the guest. Many starts were proposed by a learned potential, and r²SCAN found every structure here, with a cutoff of 330 eV, coarse grids and a held total spin. Energies are single points at those structures, with a free spin and the program's search for lower electronic states, in r²SCAN, r²SCAN+rVV10 and PBEsol at 570 eV, and in HSE06 and DD-PBE0 at 510 eV. (The cutoffs are smooth, and the program's warnings quote their upper ends, 10% higher.) Another method may prefer another site, spin or path than r²SCAN's. DD-PBE0 is PBE0 with 1/ε∞ of exact exchange, here 0.23. A full shell with a wide gap was tested for a magnetic state only in r²SCAN. There is no spin–orbit coupling, and no thermal or zero-point term. A cell's highest filled and lowest empty Kohn–Sham levels are given where they lie at the guest, shifted for its images, which can put them outside the gap.", "cells": "The film is modelled by 6 periodic cells, with no surface, which were chosen from 11 for a low energy and a wide gap. First the learned potential PET-MAD-S 1.6 quenched them from the melt at a median rate of about 300 K/ps, with springs to keep hot anions from pairing. r²SCAN, in an earlier build of our DFT code, then aged each by keeping whichever of over 100 local disturbances lowered it, and r²SCAN+rVV10 relaxed it to zero stress. This record uses 2 of them.", "check_against_measurements": "We found no measured energy of solution or charge level to check these against. Ten ions' bonds in silica, two silicate glasses and As₂Se₃ were a mean of 3.7% from those in X-ray absorption, and mostly too long, which missed our mark of 3%. The measured ions have compensating charges nearby, which these lack, and six are in a glass of another composition.", "known_errors": "Cells scatter by a median 0.14 eV, and in 10 trials another seed's first search moved the stablest energy by a mean of 0.15 eV (each about 6% of a typical one), and at worst by 0.65 eV. In cells four times as large, 9 energies at charge +1 moved by a mean of 0.02 eV (about 1%), 16 at +2 by 0.10 eV (2%), and 10 at higher charges by 0.25 eV (5%), and at worst by 0.53 eV. About a tenth of charged sites have a potential that is centred away from the guest, and can be further off. VASP's r²SCAN, at the same structures, differed from 21 energies of solution by a mean of 0.04 eV (1.5%). A search twice as hard found a site over 0.1 eV lower for 16 of 81 charges, and ended that much higher for 3. Real films have rarer and deeper sites, and other defects, than a few small cells do, and their density may differ.", "film_alone": {"atoms_in_a_cell": {"O": 63, "Sc": 42}, "density_g_per_cm3": 3.88, "r²SCAN_permittivity_at_Γ_as_a_median_of_three_cells": {"static": 20.17, "optical": 4.29}, "gap_at_Γ_eV": {"r²SCAN": 4.35, "r²SCAN+rVV10": 4.34, "PBEsol": 3.83, "HSE06": 5.58, "DD-PBE0": 6.14}}, "definitions": "An energy of solution is that of moving one atom from its own crystal (hcp Sc, relaxed in each semilocal method on a dense mesh), or from the vacuum, to the lowest site found in a cell. Any electrons go to or from the middle of that method's gap. A real contact sets another Fermi level, and each eV higher adds the charge × 1 eV, so a negative energy needn't mean that the metal dissolves. A charge is the whole cell's, and needn't be the guest's oxidation state. Its images are corrected by Kumagai and Oba's scheme. Charges from 0 to +3 were tried. A learned potential relaxed over 100 starts in a cell, in its voids and its bonds, and at each charge r²SCAN relaxed the lowest few and some others. In cell 2 r²SCAN also started from low sites found there for Ga, Y and Pt. The guest replaces no atom, so a slow reaction with the film could end lower. A charge has values only if r²SCAN leaves no loose electron, hole or spin in the film in at least half of the cells, though the film's own bonds may take up or give a pair of electrons. A level under 0 or over the gap lies in a band. Two of the film's atoms count as bonded up to 0.33 Å over their covalent radii's sum, unless both are Si, Ge, B or P and they share two or more N, O or C neighbours. A bond is listed as broken or made only if their distance also changes by over 0.5 Å, and a metal's contacts with metals, Si or Ge aren't listed.", "stablest_charge_at_mid-gap": {"r²SCAN": "+3", "r²SCAN+rVV10": "+3", "PBEsol": "+3", "HSE06": "+3", "DD-PBE0": "+3"}, "its_mean_energy_of_solution_eV": {"from_its_crystal": {"r²SCAN": -6.34, "r²SCAN+rVV10": -6.53, "PBEsol": -6.0}, "from_the_free_atom": {"r²SCAN": -10.35, "r²SCAN+rVV10": -10.73, "PBEsol": -10.54, "HSE06": -10.25, "DD-PBE0": -10.24}}, "references'_moments_μB": {"the_free_atom": 1.0, "an_atom_of_its_crystal": {"r²SCAN": 0.7, "r²SCAN+rVV10": 0.7, "PBEsol": 0.0}}, "methods_agree_on": {"the_sign_from_its_crystal": true, "the_sign_from_the_free_atom": true}, "by_charge": {"+3": {"mean_from_its_crystal_eV": {"r²SCAN": -6.34, "r²SCAN+rVV10": -6.53, "PBEsol": -6.0}, "mean_from_the_free_atom_eV": {"r²SCAN": -10.35, "r²SCAN+rVV10": -10.73, "PBEsol": -10.54, "HSE06": -10.25, "DD-PBE0": -10.24}, "r²SCAN_lowest_sites": {"cell 1": {"from_its_crystal_eV": -7.3, "charge_correction_in_that_eV": 0.52, "film's_bonds_changed": {"broken": {"Sc–O": 61}, "made": {"Sc–O": 59}}, "neighbours_Å": "O 2.02, O 2.03, O 2.04, O 2.07, O 2.16", "guest's_Bader_charge_e": 2.09, "cell's_moment_μB": 0, "atoms_within_3.6_Å_of_the_guest_xyz": "O 0.22 0.40 1.97; O 0.98 -1.33 -1.18; O -0.90 1.61 -0.88; O -1.48 -1.38 0.42; O 2.00 0.82 -0.09; Sc 2.58 -0.11 -1.91; O -2.46 0.97 1.87; O -1.40 -0.98 -2.75; Sc -1.76 2.63 0.71; Sc 1.73 -0.98 2.66; Sc -2.34 0.83 -2.21; O 1.48 1.44 -2.78; O -3.40 -0.32 -0.91; Sc 2.06 -2.86 -0.37; Sc -2.44 -2.27 -1.28; O -0.02 -2.03 2.96; O 2.92 -1.70 1.20; Sc 2.25 2.78 -0.24"}, "cell 2": {"from_its_crystal_eV": -5.39, "charge_correction_in_that_eV": 0.66, "film's_bonds_changed": {"broken": {"Sc–O": 31}, "made": {"Sc–O": 31}}, "neighbours_Å": "O 2.03, O 2.07, O 2.14, O 2.17, O 2.18, O 2.81", "guest's_Bader_charge_e": 2.11, "cell's_moment_μB": 0, "atoms_within_3.6_Å_of_the_guest_xyz": "O 1.17 1.42 0.85; O -1.34 1.21 -1.01; O 0.65 -1.24 -1.62; O 0.18 -1.97 0.90; O -0.78 0.21 2.02; O -2.05 -1.67 -0.95; Sc 0.53 -1.32 2.70; O 1.40 1.47 -2.40; Sc -2.50 2.23 0.55; Sc -2.32 -0.05 -2.50; Sc 1.93 -0.38 -2.78; Sc -1.62 -2.99 0.77; Sc -0.67 -2.61 -2.22; Sc 0.03 1.95 2.93"}}}}, "charges_with_no_value": {"0": "In r²SCAN an electron lies in the film, away from the guest, in most or all of the cells.", "+1": "In r²SCAN an electron lies in the film, away from the guest, in most or all of the cells.", "+2": "In r²SCAN an electron lies in the film, away from the guest, in most or all of the cells."}, "doubts": ["Some of these results are doubtful; see the notes after them."], "notes_on_the_results": {"doubts": ["At charge +3 in cell 1, the film ends 0.90 eV lower in r²SCAN once the guest is taken out again, and that gain isn't counted."]}, "run_times": ["the guest's starting places, by geometry alone, 2 runs: 5 to 11 s each on 4 vCPUs (AMD EPYC 9755).", "relaxations with a learned potential, and not DFT, 16 runs (106 atoms): 6 to 19 s each on one shared H100.", "relaxations at each charge, in r²SCAN at the searches' cutoff, in our DFT code, 2 runs (106 atoms): 35 to 48 s each on one H100.", "relaxations at each charge, in r²SCAN at the searches' cutoff, in our DFT code, 3 runs (106 atoms): 2 to 241 s each on 4 vCPUs (AMD EPYC 9755).", "single points in r²SCAN, then r²SCAN+rVV10, then PBEsol, with the search for lower states, in our DFT code, 4 runs (105 to 106 atoms): 90 to 160 s each on 8 vCPUs (AMD EPYC, AMD EPYC 9755).", "single points in HSE06, then DD-PBE0, with the search for lower states, in our DFT code, 2 runs (105 atoms): 17 to 23 s each on one H200.", "relaxations of the film with the guest taken out, in r²SCAN at the searches' cutoff, in our DFT code, 3 runs (105 atoms): 106 to 232 s each on 4 vCPUs (AMD EPYC 9755).", "single points in r²SCAN, with the search for lower states, in our DFT code, 3 runs (105 atoms): 74 to 139 s each on 8 vCPUs (AMD EPYC 9755).", "single points in HSE06, then DD-PBE0, with the search for lower states, in our DFT code, 2 runs (106 atoms): 14 to 30 s each on one H100.", "the free atom in r²SCAN, in our DFT code (1 atoms): 70 s on 8 vCPUs (AMD EPYC).", "the free atom in r²SCAN+rVV10, in our DFT code (1 atoms): 98 s on 8 vCPUs (AMD EPYC).", "the free atom in PBEsol, in our DFT code (1 atoms): 54 s on 8 vCPUs (AMD EPYC).", "the free atom in HSE06, in our DFT code (1 atoms): 101 s on 8 vCPUs (AMD EPYC).", "the free atom in DD-PBE0, in our DFT code (1 atoms): 98 s on 8 vCPUs (AMD EPYC 9755).", "the guest's own crystal, relaxed in r²SCAN, in our DFT code (2 atoms): 36 s on 8 vCPUs (AMD EPYC).", "the guest's own crystal, relaxed in r²SCAN+rVV10, in our DFT code (2 atoms): 35 s on 8 vCPUs (AMD EPYC).", "the guest's own crystal, relaxed in PBEsol, in our DFT code (2 atoms): 18 s on 8 vCPUs (AMD EPYC)."]}